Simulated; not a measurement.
{"series": "Wet etching by H₃PO₄, with 3 further water molecules: SiF₃ bound to a glass's dopant through O", "what_changes": "the group that leaves", "about": "These values are gathered from the members' own records, and the series may have further members that aren't given here. A pair of members is compared in the methods that have both. The methods disagree on it if two put it in opposite orders, each by more than any stated margin, and it's otherwise too close to tell if one is within that margin. Signs are counted likewise. A percentage is null where the mean size is within the margin. Agreement between methods doesn't show that they're right.", "quantities": [{"quantity": "the free-energy barrier at 25 °C, in kJ/mol, as the largest rise from the separate reactants, their complex or an intermediate", "methods_and_checks": ["Each cluster is a free molecule, whose name gives the bond that breaks after a dash, or as atoms 1 and 2 of its SMILES, and one step's rate isn't a film's etch rate. The functionals' values are def2-TZVPD single points by PySCF 2.15.1, in SMD water unless another continuum is named, on B3LYP-D4's structures, which a learned potential proposed, and with B3LYP-D4's vibrations. Any CCSD(T) is Psi4 1.11's DLPNO, with MP2's correction to the basis limit and ωB97M-V's solvation. The separate reactants are the cluster alone, and the etchant with its waters, each at 1 mol/L but for water, which is pure. Every method's barrier is along the path whose top is the lowest found by ωB97M-V, though it may start from a minimum beside that path, and every method's highest free energy is on that same path, which needn't be the lowest by the other methods. These calculations missed their check against measurements. ωB97M-V's barriers are 13 kJ/mol (17%) off on average for molecules in water, and order 49 of 53 clearly different pairs rightly, but its differences are about as far off as the measured ones are large. Against films' etch rates it's 27 kJ/mol (30%) off for Si, Ge and their compounds, and 44 (54%) too low for metals' oxides. It orders only 24 of 35 clear pairs of films rightly, and wrongly makes nitride faster than silica in dilute HF, and Ge slower than Si in H₂O₂."], "members": [{"member": "SiF₃–OSi(OH)₃", "note": "Associative.", "ωB97M-V": 40.8, "PBE0-D3(BJ)": 44.6, "r²SCAN-D4": 34.1, "LC-ωPBE-D3(BJ)": 41.8, "ωB97M-V in C-PCM": 48.8}, {"member": "SiF₃–OB(OH)₂", "note": "Associative. Its record lists a doubt.", "ωB97M-V": 27.8, "PBE0-D3(BJ)": 31.5, "r²SCAN-D4": 26.0, "LC-ωPBE-D3(BJ)": 31.5, "ωB97M-V in C-PCM": 32.9}, {"member": "SiF₃–OB(OH)₃⁻", "note": "Associative.", "ωB97M-V": 27.1, "PBE0-D3(BJ)": 29.6, "r²SCAN-D4": 25.7, "LC-ωPBE-D3(BJ)": 27.4, "ωB97M-V in C-PCM": 38.8}, {"member": "SiF₃–OPO(OH)₂", "note": "Associative.", "ωB97M-V": 46.5, "PBE0-D3(BJ)": 36.0, "r²SCAN-D4": 35.5, "LC-ωPBE-D3(BJ)": 49.2, "ωB97M-V in C-PCM": 44.1}, {"member": "SiF₃–OAs(OH)₂", "note": "Associative. Its record lists a doubt.", "ωB97M-V": 45.2, "PBE0-D3(BJ)": 44.6, "r²SCAN-D4": 37.7, "LC-ωPBE-D3(BJ)": 43.4, "ωB97M-V in C-PCM": 52.0}, {"member": "SiF₃–OGe(OH)₃", "note": "Associative.", "ωB97M-V": 39.7, "PBE0-D3(BJ)": 41.0, "r²SCAN-D4": 38.7, "LC-ωPBE-D3(BJ)": 40.6, "ωB97M-V in C-PCM": 43.2}, {"member": "SiF₃–OSO₂OH", "note": "Associative.", "ωB97M-V": 37.3, "r²SCAN-D4": 32.6, "LC-ωPBE-D3(BJ)": 36.3, "ωB97M-V in C-PCM": 39.4}]}, {"quantity": "the path's highest free energy above the separate reactants at 25 °C, in kJ/mol", "methods_and_checks": ["Each cluster is a free molecule, whose name gives the bond that breaks after a dash, or as atoms 1 and 2 of its SMILES, and one step's rate isn't a film's etch rate. The functionals' values are def2-TZVPD single points by PySCF 2.15.1, in SMD water unless another continuum is named, on B3LYP-D4's structures, which a learned potential proposed, and with B3LYP-D4's vibrations. Any CCSD(T) is Psi4 1.11's DLPNO, with MP2's correction to the basis limit and ωB97M-V's solvation. The separate reactants are the cluster alone, and the etchant with its waters, each at 1 mol/L but for water, which is pure. Every method's barrier is along the path whose top is the lowest found by ωB97M-V, though it may start from a minimum beside that path, and every method's highest free energy is on that same path, which needn't be the lowest by the other methods. These calculations missed their check against measurements. ωB97M-V's barriers are 13 kJ/mol (17%) off on average for molecules in water, and order 49 of 53 clearly different pairs rightly, but its differences are about as far off as the measured ones are large. Against films' etch rates it's 27 kJ/mol (30%) off for Si, Ge and their compounds, and 44 (54%) too low for metals' oxides. It orders only 24 of 35 clear pairs of films rightly, and wrongly makes nitride faster than silica in dilute HF, and Ge slower than Si in H₂O₂."], "members": [{"member": "SiF₃–OSi(OH)₃", "ωB97M-V": 40.8, "PBE0-D3(BJ)": 44.6, "r²SCAN-D4": 34.1, "LC-ωPBE-D3(BJ)": 41.8, "ωB97M-V in C-PCM": 48.8}, {"member": "SiF₃–OB(OH)₂", "ωB97M-V": 27.8, "PBE0-D3(BJ)": 30.4, "r²SCAN-D4": 23.3, "LC-ωPBE-D3(BJ)": 31.5, "ωB97M-V in C-PCM": 32.0}, {"member": "SiF₃–OB(OH)₃⁻", "ωB97M-V": 25.7, "PBE0-D3(BJ)": 20.7, "r²SCAN-D4": 11.4, "LC-ωPBE-D3(BJ)": 20.3, "ωB97M-V in C-PCM": 26.7}, {"member": "SiF₃–OPO(OH)₂", "ωB97M-V": 4.2, "PBE0-D3(BJ)": -1.5, "r²SCAN-D4": -8.0, "LC-ωPBE-D3(BJ)": 2.7, "ωB97M-V in C-PCM": 9.1}, {"member": "SiF₃–OAs(OH)₂", "ωB97M-V": 45.2, "PBE0-D3(BJ)": 44.6, "r²SCAN-D4": 37.7, "LC-ωPBE-D3(BJ)": 43.4, "ωB97M-V in C-PCM": 52.0}, {"member": "SiF₃–OGe(OH)₃", "ωB97M-V": 36.8, "PBE0-D3(BJ)": 35.6, "r²SCAN-D4": 27.7, "LC-ωPBE-D3(BJ)": 34.0, "ωB97M-V in C-PCM": 42.5}, {"member": "SiF₃–OSO₂OH", "ωB97M-V": -31.0, "r²SCAN-D4": -36.2, "LC-ωPBE-D3(BJ)": -32.4, "ωB97M-V in C-PCM": -14.0}]}, {"quantity": "the free energy of the whole reaction with the neutral reagent, between separate molecules with no explicit water at 25 °C, in kJ/mol", "methods_and_checks": ["Each cluster is a free molecule, whose name gives the bond that breaks after a dash, or as atoms 1 and 2 of its SMILES, and one step's rate isn't a film's etch rate. The functionals' values are def2-TZVPD single points by PySCF 2.15.1, in SMD water unless another continuum is named, on B3LYP-D4's structures, which a learned potential proposed, and with B3LYP-D4's vibrations. Any CCSD(T) is Psi4 1.11's DLPNO, with MP2's correction to the basis limit and ωB97M-V's solvation. The separate reactants are the cluster alone, and the etchant with its waters, each at 1 mol/L but for water, which is pure.", "Against eight measured equilibria, ωB97M-V's net reactions are 28 kJ/mol (109%) too favourable for the four in which HF replaces a borate's OH, and 6 (47%) off on average for the rest."], "members": [{"member": "SiF₃–OSi(OH)₃", "ωB97M-V": 23.7, "PBE0-D3(BJ)": 23.8, "r²SCAN-D4": 23.9, "LC-ωPBE-D3(BJ)": 24.0, "CCSD(T)": 24.0, "ωB97M-V in C-PCM": 25.8}, {"member": "SiF₃–OB(OH)₂", "ωB97M-V": 9.8, "PBE0-D3(BJ)": 8.6, "r²SCAN-D4": 9.8, "LC-ωPBE-D3(BJ)": 7.9, "CCSD(T)": 9.0, "ωB97M-V in C-PCM": 11.2}, {"member": "SiF₃–OB(OH)₃⁻", "ωB97M-V": 52.0, "PBE0-D3(BJ)": 49.8, "r²SCAN-D4": 51.6, "LC-ωPBE-D3(BJ)": 49.9, "CCSD(T)": 49.9, "ωB97M-V in C-PCM": 62.0}, {"member": "SiF₃–OAs(OH)₂", "ωB97M-V": 22.0, "PBE0-D3(BJ)": 19.0, "r²SCAN-D4": 18.5, "LC-ωPBE-D3(BJ)": 19.8, "CCSD(T)": 18.4, "ωB97M-V in C-PCM": 20.1}, {"member": "SiF₃–OGe(OH)₃", "ωB97M-V": 21.0, "PBE0-D3(BJ)": 20.2, "r²SCAN-D4": 19.9, "LC-ωPBE-D3(BJ)": 20.9, "CCSD(T)": 19.0, "ωB97M-V in C-PCM": 22.2}, {"member": "SiF₃–OSO₂OH", "ωB97M-V": -25.2, "PBE0-D3(BJ)": -25.8, "r²SCAN-D4": -24.3, "LC-ωPBE-D3(BJ)": -26.2, "CCSD(T)": -25.6, "ωB97M-V in C-PCM": -22.9}], "agreement": {"margin": 4.0, "all methods": {"on_each_member's_sign": {"agree": 6, "disagree": 0}, "on_each_pair's_order": {"agree": 12, "disagree": 0, "too_close_to_tell": 3}}, "PBE0-D3(BJ) against ωB97M-V": {"on_each_member's_sign": {"agree": 6, "disagree": 0}, "on_each_pair's_order": {"agree": 12, "disagree": 0, "too_close_to_tell": 3}, "mean_difference": -1.28, "mean_absolute_difference_as_percent_of_the_mean_size": 5.1, "mean_absolute_difference_in_changes_between_members_as_percent_of_their_mean_size": 4.8}, "r²SCAN-D4 against ωB97M-V": {"on_each_member's_sign": {"agree": 6, "disagree": 0}, "on_each_pair's_order": {"agree": 12, "disagree": 0, "too_close_to_tell": 3}, "mean_difference": -0.65, "mean_absolute_difference_as_percent_of_the_mean_size": 4.0, "mean_absolute_difference_in_changes_between_members_as_percent_of_their_mean_size": 6.1}, "LC-ωPBE-D3(BJ) against ωB97M-V": {"on_each_member's_sign": {"agree": 6, "disagree": 0}, "on_each_pair's_order": {"agree": 12, "disagree": 0, "too_close_to_tell": 3}, "mean_difference": -1.17, "mean_absolute_difference_as_percent_of_the_mean_size": 4.9, "mean_absolute_difference_in_changes_between_members_as_percent_of_their_mean_size": 4.5}, "CCSD(T) against ωB97M-V": {"on_each_member's_sign": {"agree": 6, "disagree": 0}, "on_each_pair's_order": {"agree": 12, "disagree": 0, "too_close_to_tell": 3}, "mean_difference": -1.43, "mean_absolute_difference_as_percent_of_the_mean_size": 6.0, "mean_absolute_difference_in_changes_between_members_as_percent_of_their_mean_size": 6.0}, "ωB97M-V in C-PCM against ωB97M-V": {"on_each_member's_sign": {"agree": 6, "disagree": 0}, "on_each_pair's_order": {"agree": 12, "disagree": 0, "too_close_to_tell": 3}, "mean_difference": 2.52, "mean_absolute_difference_as_percent_of_the_mean_size": 12.3, "mean_absolute_difference_in_changes_between_members_as_percent_of_their_mean_size": 14.8}}}]}